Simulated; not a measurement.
{"formula": "LiCaNb2O6F", "space_group": "I-4m2", "property": "refractive index and optical absorption", "method": {"name": "r²SCAN by independent particles, moved to HSE06's gap, without excitons, local fields, phonons or spin–orbit coupling", "program": "dft", "known_error": "In our tests on 54 crystals with direct gaps over 1.2 eV, it missed the refractive index measured below the gap by 3% on average, while Abbe numbers were about a quarter too high, and absorption near the edge was often only half the measured."}, "notes": ["The onsets share the error of HSE06's gap. In our tests on 25 oxides of early transition metals to which it gave 2 to 4 eV, HSE06 missed the measured gap, mostly an edge of absorption, by 0.4 eV on average, and was usually too wide.", "The remaining notes are on the crystal's structure and ground state.", "The gap in r²SCAN is typically 20 to 30% too narrow, by our tests."], "structure": {"cell": {"a": 3.809, "c": 19.96}, "sites": [["Li", "2a", 0, 0, 0], ["Ca", "2c", 0, 0.5, 0.25], ["Nb", "4f", 0, 0.5, 0.6341], ["O", "4e", 0, 0, 0.1599], ["O", "4e", 0, 0, 0.3383], ["O", "4f", 0, 0.5, 0.5453], ["F", "2d", 0, 0.5, 0.75]], "relaxed_in": "r²SCAN", "starting_structure": "a calculated one from the Alexandria database"}, "values": {"refractive_index_at_long_wavelengths": 1.94, "electronic_permittivity": 3.78, "refractive_index_at_589_nm": 1.99, "refractive_index_at_589_nm_by_polarisation": {"across c": 2.0, "along c": 1.98}, "birefringence_at_long_wavelengths": 0.003, "birefringence_at_589_nm": 0.019, "abbe_number": 29, "onset_of_direct_absorption_at_1_per_μm_eV": 4.16, "onset_above_band_gap_eV": 0.75, "onset_of_direct_absorption_at_10_per_μm_eV": 5.08, "direct_absorption_at_589_nm_per_μm": 0, "efficiency_of_an_ideal_solar_cell_0.5_μm_thick_by_direct_absorption_percent": 0.0}, "ground_state": {"method": "r²SCAN", "program": "dft", "energy_above_hull_meV_per_atom": 71, "magnetic_order": "none"}, "notes_on_the_results": {"notes": ["Every transition is moved up by 1.01 eV, which makes the least direct gap 4.15 eV, as in HSE06. The band gap in HSE06 is 3.41 eV, and without phonons nothing is absorbed between the two.", "The transition across r²SCAN's least direct gap, at Γ, is allowed: its Kane energy 2|p|²/m is 1.81 eV, as a mean over polarisations (2.7 across c and 0.00 along c). That is summed over the 2 transitions within about 0.03 eV of the lowest.", "Some polarisation reaches 1 per μm at 4.15 eV, and at 6.01 eV all of them do, a spread of 1.86 eV. By axis, it is first reached at 4.15 eV across c and 6.01 eV along c.", "Up to 11 eV, the mean ε₂, smoothed by 0.1 eV, has peaks of 2.6 at 6.1 eV, 6.1 at 7.1 eV and 4.9 at 10.3 eV."]}, "run_times": {"this_property": ["HSE06 single point with band energies (11 atoms, 72 k-points, bands at 1 k-point): 14 s on 16 vCPUs (Intel Xeon).", "r²SCAN single point with independent-particle optics (11 atoms, 128 k-points, 64-point k-mesh for the optics, 89 bands, k·p interpolation between the k-points): 50 s on 4 vCPUs (Intel Xeon).", "r²SCAN single point with independent-particle optics (11 atoms, 128 k-points, 1 k-point for the optics, 33 empty bands): 23 s on 4 vCPUs (Intel Xeon).", "Together these used 8.6 vCPU-minutes."]}}